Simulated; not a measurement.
{"formula": "V5WRh2", "space_group": "Amm2", "property": "electric field gradients and quadrupole couplings", "method": {"name": "r²SCAN", "program": "dft", "known_error": "In our tests on 74 crystals, none a known magnet or with a U, 83 quadrupole couplings lay typically 10% from the measured ones, but small ones can be far off, and in four salts with nearly degenerate d orbitals Fe's Mössbauer splittings were mostly 1.6 to 3 times too large."}, "notes": ["The gradients are for atoms at rest. Vzz is the tensor's principal value of largest size. A coupling is the size of eQVzz/h, for the isotope's tabulated quadrupole moment Q (Stone, IAEA, INDC(NDS)-0833, 2021). A site's number counts its element's sites in the structure's order.", "Spin–orbit coupling is left out, which can move the gradients at and beside W. In our tests it moved some heavy elements' by next to nothing, and Bi's in Bi₂Se₃ by over half.", "We haven't compared a gradient at W with measurement, so the known error doesn't cover it.", "The gradients are those of the magnetic state, whose order, uneven filling of the orbitals or slight distortion can give a site a gradient or an asymmetry that the structure's symmetry forbids. Where it makes a site's atoms differ, the largest is given. An NQR line leaves out the hyperfine field of that order, which would split it."], "caution": "Some of these results are doubtful; see the notes after them.", "values": {"sites": {"V1": {"Vzz_1e21_V_per_m2": 1.76, "asymmetry": 0.58, "Vzz_axis": "along b", "isotope": "51V", "quadrupole_coupling_size_MHz": 2.22, "highest_NQR_line_MHz": 0.458}, "V2": {"Vzz_1e21_V_per_m2": -0.92, "asymmetry": 0.08, "Vzz_axis": "along a", "isotope": "51V", "quadrupole_coupling_size_MHz": 1.16, "highest_NQR_line_MHz": 0.248}, "V3": {"Vzz_1e21_V_per_m2": -1.12, "asymmetry": 0.4, "Vzz_axis": "towards a neighbouring W", "isotope": "51V", "quadrupole_coupling_size_MHz": 1.41, "highest_NQR_line_MHz": 0.297}, "W": {"Vzz_1e21_V_per_m2": 9.04, "asymmetry": 0.13}, "Rh1": {"Vzz_1e21_V_per_m2": -2.42, "asymmetry": 0.43}, "Rh2": {"Vzz_1e21_V_per_m2": -2.28, "asymmetry": 0.88}}}, "structure": {"cell": {"a": 4.217, "b": 6.059, "c": 8.537}, "sites": [["V", "2a", 0, 0, 0], ["V", "4d", 0, 0.2438, 0.2506], ["V", "4e", 0.5, 0.2392, 0.0038], ["W", "2b", 0.5, 0, 0.2555], ["Rh", "2a", 0, 0, 0.5099], ["Rh", "2b", 0.5, 0, 0.7474]], "relaxed_in": "r²SCAN", "starting_structure": "a calculated one from the Open Quantum Materials Database"}, "ground_state": {"method": "r²SCAN", "program": "dft", "energy_above_hull_meV_per_atom": 78, "magnetic_order": "ferrimagnetic", "kind_of_order_is_decided_in_this_method": false}, "notes_on_the_results": {"notes": ["By Löwdin's projections, V1's d orbitals hold 4.05 electrons, and dxy + dx²−y² − (dxz + dyz)/2 − dz² is +0.01, with z along the axis of Vzz; V2's d orbitals hold 3.89 electrons, and dxy + dx²−y² − (dxz + dyz)/2 − dz² is −0.01, with z along the axis of Vzz; V3's d orbitals hold 3.89 electrons, and dxy + dx²−y² − (dxz + dyz)/2 − dz² is −0.12, with z along the axis of Vzz. These counts move charge from anions to cations, so they compare only between sites with like neighbours, and to about 0.03 electron. A positive imbalance makes Vzz more positive, but uneven p orbitals, which aren't counted, often outweigh it.", "At W, Rh1 and Rh2, a coarser mesh of k-points may change the gradient by up to a quarter, or by 0.04 × 10²¹ V/m² where it is small.", "Where the asymmetry is near 1, Vzz's sign and axis say little.", "The remaining notes are on the crystal's structure and ground state.", "The magnetic order is undecided, since the lowest states are too close to rank with confidence. DFT often gives a metal weak moments that the real one lacks, so this one's may not be real."]}, "run_times": {"this_property": ["r²SCAN single point with electric field gradients, 2 runs (8 atoms, spin-polarised): 3.0 min (1,728 k-points) and 6.0 min (3,920 k-points) on 16 vCPUs (Intel Xeon).", "r²SCAN single point (8 atoms, 768 k-points, spin-polarised): 82 s on 16 vCPUs (Intel Xeon).", "Together these used 2.8 vCPU-hours."]}}